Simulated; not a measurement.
{"formula": "Sc2Rh5Si", "space_group": "Pbam", "property": "relaxed structure and formation energy", "method": {"name": "r²SCAN", "program": "dft", "known_error": "On alloys and other crystals with few anions or none in our tests, it missed measured formation enthalpies by 0.05 eV per atom and volumes by 1.5% on average. Its competing phases and elements may have used any of our builds. Put on one zero, their energies agreed within 0.13 meV per atom in nine of ten, but about one magnetic run in fifty ended in another state."}, "notes": ["A learned potential took the relaxation's first steps, and DFT finished it. No distortion of lower symmetry was looked for, except any that an order of spins or orbitals brings, so the crystal may be unstable against one.", "The hull is built from a list of measured and predicted phases of these elements, in the same method. Most of those were relaxed by a learned potential and then loosely by DFT, which in a few left the potential's cell as it was.", "In our tests the cohesive energies of 22 transition metals missed by 0.4 eV per atom on average, and a compound carries its elements' errors in proportion.", "The states at the Fermi level are averaged over about 0.1 eV.", "A label such as Rh1 counts that element's sites, in the structure's order.", "The formation energy is relative to hcp Sc (ferromagnetic in r²SCAN, unlike the real metal; the moments lower that metal by about 40 meV per Sc atom), fcc Rh and diamond Si.", "Our list of phases has no other structure of this formula, so none was compared."], "structure": {"cell": {"a": 5.423, "b": 10.603, "c": 4.032}, "sites": [["Sc", "4g", 0.1678, 0.1403, 0], ["Rh", "2b", 0, 0, 0.5], ["Rh", "4g", 0.1734, 0.3969, 0], ["Rh", "4h", 0.0808, 0.7384, 0.5], ["Si", "2d", 0, 0.5, 0.5]], "relaxed_in": "r²SCAN", "before_relaxation": {"source": "a calculated one from the Alexandria database", "space_group": "Pbam", "cell": {"a": 5.476, "b": 10.667, "c": 4.068}, "sites": [["Sc", "4g", 0.1662, 0.1404, 0], ["Rh", "2b", 0, 0, 0.5], ["Rh", "4g", 0.1726, 0.3972, 0], ["Rh", "4h", 0.0824, 0.7378, 0.5], ["Si", "2d", 0, 0.5, 0.5]]}}, "values": {"formation_energy_eV_per_atom": -0.928, "energy_above_hull_meV_per_atom": 0, "cohesive_energy_eV_per_atom": 5.92, "band_gap_eV": 0.0, "states_at_fermi_level_per_eV_per_atom": 0.51, "unenhanced_sommerfeld_coefficient_mJ_per_K2_per_mol_of_atoms": 1.2, "density_g_per_cm3": 9.06, "volume_Å3_per_atom": 14.49, "magnetic_order": "none", "dimensions_of_bonding": 3, "is_polar": false, "nearest_neighbours_Å": {"Rh–Si": 2.48, "Sc–Rh": 2.65}, "neighbours": {"Sc": "10 Rh at 2.65 to 2.77 Å and 2 Si at 3.09 Å", "Rh1": "4 Sc at 2.67 Å, 2 Si at 2.71 Å and 6 Rh (2 at 2.81 and 4 at 2.90 Å) [cuboctahedron]", "Rh2": "2 Si at 2.48 Å, 4 Sc (1 at 2.71, 2 at 2.72 and 1 at 2.77 Å) and 7 Rh at 2.83 to 2.94 Å", "Rh3": "1 Si at 2.57 Å, 4 Sc (2 at 2.65 and 2 at 2.75 Å) and 7 Rh at 2.72 to 2.94 Å [cuboctahedron]", "Si": "8 Rh (4 at 2.48, 2 at 2.57 and 2 at 2.71 Å) and 4 Sc at 3.09 Å [distorted cuboctahedron]"}, "shortest_distances_of_other_pairs_Å": {"Sc–Sc": 3.49}, "lowest_mixture_of_other_formulas": [{"formula": "ScRh4Si2", "space_group": "Pnma", "share_of_atoms": 0.438, "formation_energy_eV_per_atom": -1.029, "structure_is_from": "OQMD"}, {"formula": "ScRh3", "space_group": "Pm-3m", "share_of_atoms": 0.375, "formation_energy_eV_per_atom": -0.646, "structure_is_from": "the Materials Project"}, {"formula": "ScRh", "space_group": "Pm-3m", "share_of_atoms": 0.188, "formation_energy_eV_per_atom": -1.075, "structure_is_from": "the Materials Project"}], "energy_above_that_mixture_meV_per_atom": -34}, "notes_on_the_results": {"notes": ["The relaxed crystal is itself among the listed phases, one from Alexandria.", "No lower state came from starting with parallel or opposed spins."]}, "run_times": {"relaxation_and_ground_state": ["The learned potential PET-MAD, first guess at the structure, which DFT may not use (16 atoms): 11 s on 4 vCPUs (Intel Xeon).", "r²SCAN single point, 2 runs (16 atoms): 11 s (140 k-points, light settings) and 21 s (48 k-points, spin-polarised) on 4 vCPUs (AMD EPYC).", "r²SCAN single point, 11 runs (16 atoms): from 7 s (378 k-points) to 18 s (140 k-points, spin-polarised, light settings) on 16 vCPUs (AMD EPYC), summing to 2.2 min.", "r²SCAN relaxation (16 atoms, 180 k-points, 6 steps): 17 s on 16 vCPUs (AMD EPYC).", "r²SCAN single point with band energies (16 atoms, 192 k-points, bands at 183 k-points): 16 s on 16 vCPUs (AMD EPYC).", "Together these used 47 vCPU-minutes."]}}